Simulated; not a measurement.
{"formula": "As2TeSe2", "space_group": "C2/m", "property": "point defect", "of": {"defect": "Te on Se's site", "site": ["Se", "4i", 0.1373, 0, 0.9653]}, "method": {"name": "HSE06 supercell at one k-point, with the atoms held where r²SCAN+rVV10 left them after a search in PBEsol, and corrected for its size", "program": "VASP 6.6.1, with our DFT code for the band gap and the permittivities, and pydefect 0.10.1 for the correction", "known_error": "This sort of defect wasn't checked systematically, but donors' levels deeper than 0.1 eV were 0.3 eV from measured ones on average, and anion vacancies' 0.5 eV."}, "notes": ["Charges from +2 to −2 were calculated, in a supercell of 50 atoms whose images lie 9.5 Å apart. There, at one mean-value k-point, away from Γ, VASP relaxed 16 defect structures with PBEsol, and then, with r²SCAN+rVV10, the best at each charge that the defect held. A relaxation stops, often at its first step in the second functional, once it is predicted to gain under 4 meV more in the first or 8 meV in the second, and that gain is counted. One that runs out of steps may have up to 50 meV left. The size correction (after Kumagai and Oba) uses a static permittivity of 16 to 173 by axis. Of two sites it is on the one that is lowest at a charge of 0, by 0.01 eV in PBEsol. Its other charges were started only there, and on another site its levels may differ.", "An electron that might trap itself beside it wasn't sought. Only the nearest neighbours are listed, so longer bonds may be left out.", "The remaining notes are on the crystal's structure and ground state.", "Without spin–orbit coupling, a narrow gap in r²SCAN+rVV10 of a compound of Sb, Te, Hg or Tl can be too wide as well as too narrow."], "caution": "Some of these results are doubtful; see the notes after them.", "structure": {"cell": {"a": 14.327, "b": 3.842, "c": 9.507, "beta": 94.86}, "sites": [["As", "4i", 0.1178, 0, 0.4333], ["As", "4i", 0.2952, 0, 0.8632], ["Te", "4i", 0.4738, 0, 0.7213], ["Se", "4i", 0.1373, 0, 0.9653], ["Se", "4i", 0.2662, 0, 0.3298]], "relaxed_in": "r²SCAN+rVV10", "starting_structure": "a calculated one, made by putting other elements into a structure from the Materials Project or the Crystallography Open Database and relaxing it with the learned potential PET-OMat"}, "values": {"host_band_gap_eV": 1.0, "stable_charges": [0], "transition_levels": []}, "ground_state": {"method": "r²SCAN+rVV10", "program": "our DFT code", "energy_above_hull_meV_per_atom": 2, "magnetic_order": "none"}, "notes_on_the_results": {"notes": ["The perfect crystal gains by a distortion that a defect or a carrier set off in another calculation, so it is probably unstable at 0 K, and these numbers are for the undistorted form.", "VASP then ran HSE06 on one of the defect's structures and on the perfect cell, with the atoms held. Those are the states that were stable in r²SCAN or might become so, and the hybrid hasn't tested any other charge. The valence-band top is the perfect cell's highest level, moved by r²SCAN's step from its k-point to the true top, and the gap of 1.0 eV is HSE06's by our DFT code. These values leave out spin–orbit coupling, which narrows the ground state's gap by 0.06 eV.", "The defect is neutral at every Fermi level, with no level found in the gap. No positive state was found to be stable in the gap. No negative state was found to be stable in the gap.", "Counting from the valence-band top, the study from r²SCAN+rVV10's energies, in the same gap, has no level in the gap.", "At a charge of 0, it has 3 As at 2.72 to 2.79 Å, where Se had 3 As at 2.54 to 2.65 Å."]}, "run_times": {"this_property": ["Our DFT code, r²SCAN single point, 2 runs (10 atoms): 8 s (40 k-points) and 13 s (144 k-points) on 4 vCPUs (AMD EPYC).", "Our DFT code, r²SCAN single point with band energies (10 atoms, 108 k-points, bands at 158 k-points): 12 s on 16 vCPUs (AMD EPYC).", "Our DFT code, r²SCAN single point with band energies, 4 runs (10 atoms): from 11 s (108 k-points, bands at 11 k-points) to 17 s (80 k-points, bands at 4 k-points) on 4 vCPUs (AMD EPYC), summing to 56 s.", "Our DFT code, HSE06 single point with band energies (10 atoms, 60 k-points, bands at 8 k-points): 3.5 min on 16 vCPUs (AMD EPYC).", "Our DFT code, r²SCAN DFPT Γ-point phonons, permittivity and Born charges with their ground state (10 atoms, 108 k-points, further k-points of its own for the field's response): 2.0 min on 16 vCPUs (AMD EPYC).", "Our DFT code, r²SCAN DFPT Γ-point phonons with their ground state (10 atoms, 432 k-points): 2.4 min on 16 vCPUs (AMD EPYC).", "pydefect, finite-size charge corrections, 14 runs: 2 to 4 s each on 4 vCPUs (Intel Xeon), summing to 40 s.", "Its runs, timed or not, include those on the perfect crystal, and the semilocal search for the defect's structures."]}}